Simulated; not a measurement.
{"formula": "Co11Ni4", "space_group": "P4_2/mnm", "property": "relaxed structure and formation energy", "method": {"name": "r²SCAN", "program": "dft", "known_error": "On magnetic metals in our tests, it missed measured formation enthalpies by 0.08 eV per atom and volumes by 2% on average. Its competing phases and elements may have used any of our builds. Put on one zero, their energies agreed within 0.13 meV per atom in nine of ten, but about one magnetic run in fifty ended in another state."}, "notes": ["A learned potential took the relaxation's first steps, and DFT finished it. No distortion of lower symmetry was looked for, except any that an order of spins or orbitals brings, so the crystal may be unstable against one.", "The hull is built from a list of measured and predicted phases of these elements, in the same method. Most of those were relaxed by a learned potential and then loosely by DFT, which in a few left the potential's cell as it was.", "In our tests the cohesive energies of 22 transition metals missed by 0.4 eV per atom on average, and a compound carries its elements' errors in proportion.", "The states at the Fermi level are averaged over about 0.1 eV.", "A label such as Co1 counts that element's sites, in the structure's order.", "The formation energy is relative to ferromagnetic fcc Co (lower in r²SCAN than its usual form) and ferromagnetic fcc Ni.", "Our list of phases has no other structure of this formula, so none was compared.", "r²SCAN puts the magnetic metals Cr, Fe and Co too low in energy beside many of their compounds, so one that has been made can seem unstable, most of all where that element is among its competing phases. In our tests, the formation energies of CoSb, Co₂P, Zr₂Co, HfCo₂, FeGe, FeSi and Cr₃Si lay about 0.1 to 0.2 eV per atom above measured ones, but those of Pt's alloys with Cr or Fe (CrPt₃, FePt, FePt₃ and Fe₃Pt) lay about as far below.", "r²SCAN can give a metal moments that are too large, or that the real one lacks, and can choose the wrong order."], "structure": {"cell": {"a": 8.505, "c": 4.488}, "sites": [["Co", "2a", 0, 0, 0], ["Co", "4f", 0.4011, 0.4011, 0], ["Co", "8i", 0.1332, 0.4619, 0], ["Co", "8j", 0.183, 0.183, 0.25], ["Ni", "8i", 0.0663, 0.737, 0]], "relaxed_in": "r²SCAN", "before_relaxation": {"source": "a calculated one from the Open Quantum Materials Database", "space_group": "P4_2/mnm", "cell": {"a": 8.533, "c": 4.499}, "sites": [["Co", "2a", 0, 0, 0], ["Co", "4f", 0.4018, 0.4018, 0], ["Co", "8i", 0.1336, 0.4614, 0], ["Co", "8j", 0.1825, 0.1825, 0.2507], ["Ni", "8i", 0.0652, 0.7366, 0]]}}, "values": {"formation_energy_eV_per_atom": 0.062, "energy_above_hull_meV_per_atom": 84, "cohesive_energy_eV_per_atom": 4.64, "band_gap_eV": 0.0, "states_at_fermi_level_per_eV_per_atom": 0.85, "unenhanced_sommerfeld_coefficient_mJ_per_K2_per_mol_of_atoms": 2.0, "density_g_per_cm3": 9.03, "volume_Å3_per_atom": 10.82, "magnetic_order": "ferromagnetic", "kind_of_order_is_decided_in_this_method": true, "net_moment_μB_per_formula_unit": 23.04, "dimensions_of_bonding": 3, "is_polar": false, "nearest_neighbours_Å": {"Co–Co": 2.24, "Co–Ni": 2.31}, "neighbours": {"Co1": "4 Ni at 2.31 Å and 8 Co (4 at 2.47 and 4 at 2.54 Å) [icosahedron]", "Co2": "11 Co at 2.34 to 2.85 Å and 4 Ni at 2.66 Å", "Co3": "10 Co (2 at 2.34 to 2.36 and 8 at 2.66 to 2.79 Å) and 4 Ni (1 at 2.40, 1 at 2.41 and 2 at 2.42 Å)", "Co4": "10 Co at 2.24 to 2.85 Å and 4 Ni (2 at 2.45 and 2 at 2.49 Å)", "Ni": "11 Co at 2.31 to 2.66 Å and 1 Ni at 2.37 Å [icosahedron]"}, "lowest_mixture_of_other_formulas": [{"formula": "Co3Ni", "space_group": "P6_3/mmc", "share_of_atoms": 0.933, "formation_energy_eV_per_atom": -0.021, "structure_is_from": "the Materials Project"}, {"formula": "CoNi", "space_group": "Pmma", "share_of_atoms": 0.067, "formation_energy_eV_per_atom": -0.024, "structure_is_from": "our own calculations"}], "energy_above_that_mixture_meV_per_atom": 84}, "run_times": {"relaxation_and_ground_state": ["The learned potential PET-OMat, first guess at the structure, which DFT may not use (30 atoms): 10 s on 4 vCPUs (AMD EPYC).", "r²SCAN single point (30 atoms, 45 k-points, spin-polarised): 47 s on 4 vCPUs (Intel Xeon).", "r²SCAN single point, 23 runs: from 16 s (30 atoms, 160 k-points, light settings) to 3.3 min (30 atoms, 160 k-points, spin-polarised, light settings) on 16 vCPUs, summing to 26 min.", "r²SCAN relaxation, 4 runs (30 atoms, 108 k-points, spin-polarised): from 49 s (5 steps) to 5.5 min (9 steps) on 16 vCPUs (Intel Xeon), summing to 11 min.", "r²SCAN single point with band energies (30 atoms, 256 k-points, bands at 93 k-points, spin-polarised): 2.4 min on 16 vCPUs (Intel Xeon).", "Together these used 10 vCPU-hours."]}}